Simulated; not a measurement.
{"formula": "Fe3IrSi4", "space_group": "R3", "property": "electric field gradients and quadrupole couplings", "method": {"name": "r²SCAN", "program": "dft", "known_error": "These runs use the DFT code's usual PAW data, as the ground state did."}, "notes": ["The gradients are for atoms at rest. Vzz is the tensor's principal value of largest size. A coupling is the size of eQVzz/h, for the isotope's tabulated quadrupole moment Q (Stone, IAEA, INDC(NDS)-0833, 2021). A site's number counts its element's sites in the structure's order.", "Spin–orbit coupling is left out, which can move the gradients at and beside Ir. In our tests it moved some heavy elements' by next to nothing, and Bi's in Bi₂Se₃ by over half.", "The remaining notes are on the crystal's structure and ground state.", "r²SCAN puts the magnetic metals Cr, Fe and Co too low in energy beside many of their compounds, so one that has been made can seem unstable, most of all where that element is among its competing phases.", "r²SCAN can give a metal moments that are too large, or that the real one lacks, and can choose the wrong order."], "caution": "Some of these results are doubtful; see the notes after them.", "values": {"sites": {"Fe": {"Vzz_1e21_V_per_m2": -2.42, "asymmetry": 0.48}, "Ir": {"Vzz_1e21_V_per_m2": 8.07, "asymmetry": 0.11, "Vzz_axis": "towards a neighbouring Si", "isotope": "191Ir", "quadrupole_coupling_size_MHz": 159, "highest_NQR_line_MHz": 79.7}, "Si1": {"Vzz_1e21_V_per_m2": -3.24, "asymmetry": 0.1}, "Si2": {"Vzz_1e21_V_per_m2": -3.29, "asymmetry": 0.42}}}, "structure": {"cell": {"a": 6.402, "c": 7.904}, "sites": [["Fe", "9b", 0.0174, 0.254, 0], ["Ir", "3a", 0, 0, 0.5156], ["Si", "3a", 0, 0, 0.2143], ["Si", "9b", 0.1056, 0.7024, 0.4375]], "relaxed_in": "r²SCAN", "starting_structure": "a calculated one from the Materials Project"}, "ground_state": {"method": "r²SCAN", "program": "dft", "energy_above_hull_meV_per_atom": 35, "magnetic_order": "antiferromagnetic", "kind_of_order_is_decided_in_this_method": false}, "notes_on_the_results": {"notes": ["By Löwdin's projections in the DFT code, Ir's d orbitals hold 8.11 electrons, and dxy + dx²−y² − (dxz + dyz)/2 − dz² is +0.12, with z along the axis of Vzz. These counts move charge from anions to cations, so they compare only between sites with like neighbours, and to about 0.03 electron. A positive imbalance makes Vzz more positive, but uneven p orbitals, which aren't counted, often outweigh it.", "The gradient at Ir is less sure than the known error says.", "At Fe, Si1 and Si2, a coarser mesh of k-points may change the gradient by up to a quarter, or by 0.04 × 10²¹ V/m² where it is small.", "The gradients are those of the magnetic state, whose order, uneven filling of the orbitals or slight distortion can give a site a gradient or an asymmetry that the structure's symmetry forbids. Where it makes a site's atoms differ, the largest is given. Vzz runs from −2.42 to −1.96 at Fe and from −3.29 to −2.76 at Si2. An NQR line leaves out the hyperfine field of that order, which would split it.", "The remaining notes are on the crystal's structure and ground state.", "The magnetic order is undecided, since the lowest states are too close to rank with confidence.", "In its magnetic order, a distortion strains the crystal by up to 1.1% and shifts atoms by up to 0.04 Å, which is averaged out in the structure that is given."]}, "run_times": {"this_property": ["r²SCAN single point with electric field gradients (16 atoms, 960 k-points, spin-polarised): 3.5 min on 16 vCPUs (Intel Xeon).", "r²SCAN single point with electric field gradients on a coarser k-mesh as a check (16 atoms, 448 k-points, spin-polarised): 79 s on 16 vCPUs (Intel Xeon).", "r²SCAN single point (16 atoms, 448 k-points, spin-polarised): 2.1 min on 16 vCPUs (AMD EPYC).", "Together these used 1.8 vCPU-hours."]}}